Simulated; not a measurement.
{"formula": "Ta2PtSe6", "space_group": "C2/m", "property": "orbital make-up of the electronic states", "method": {"name": "r²SCAN+rVV10, with Löwdin's projections of the states", "program": "our DFT code", "known_error": "In our tests on 61 crystals, our DFT code and VASP agreed within 0.05 eV on a centre and 1 point on a share nine times in ten, but another choice of orbitals often changes a share by 10 to 60% of itself, and typically moves a centre by 0.1 eV, or by 0.3 for an early metal's d and 0.7 for a metal's p."}, "notes": ["Our DFT code projects the states on free atoms' orbitals, made orthogonal by Löwdin's method, and our own script averages over energy, so counts and shares are approximate.", "A shell's centre is the mean energy of the middle 80% of its filled states, over all its element's atoms, and its marks are the means around their 10% and 90% points. Its count includes its share of the bonds, so a formally empty shell has one too.", "Energies are from the Fermi level, and states are counted down to −12 eV, or −17 for Ta 5d and Se 4p. A shell may have gaps between its marks, so its centre is a mean and needn't be a level. Weight in a distant band can pull a mark far out, and the centre too.", "Densities of states are of both spins, and are converged to about 5%, except beside narrow peaks and in dips. Those at the Fermi level are averaged over about 0.1 eV, so beside a steep edge they take in its tail.", "The rest of the states lies in shells that aren't named, such as most elements' outer s, or in no orbital, as between the atoms. Most metals' empty p shells aren't projected on, so their neighbours' counts and shares take in part of that weight.", "These states are calculated without spin–orbit coupling, which would split Pt 5d, Se 4p and Ta 5d."], "caution": "The crystal's structure or ground state is in some doubt; see the notes after the results.", "values": {"filled_shells": {"Pt 5d": {"electrons_per_atom": 8.4, "centre_eV": -4.06, "lower_mark_eV": -5.8, "upper_mark_eV": -1.6}, "Ta 5d": {"electrons_per_atom": 3.8, "centre_eV": null, "lower_mark_eV": null, "upper_mark_eV": -0.4}, "Se 4p": {"electrons_per_atom": 4.3, "centre_eV": -3.41, "lower_mark_eV": -5.8, "upper_mark_eV": -1.1}}, "states_at_the_fermi_level_per_eV_per_atom": 0.31, "mean_states_per_eV_per_atom_in_ranges_from_the_fermi_level": {"−1.5 to 0 eV": 0.52, "−0.3 to 0 eV": 0.38, "0 to 0.3 eV": 0.3, "0 to 1.5 eV": 0.34}, "shares_at_the_fermi_level_percent": {"Ta 5d": 61, "Se 4p": 31, "Pt 5d": 4, "the rest": 5}, "states_at_the_fermi_level_per_eV_per_atom_of_its_element": {"Pt 5d": 0.1, "Ta 5d": 0.84, "Se 4p": 0.14}}, "structure": {"cell": {"a": 13.836, "b": 3.563, "c": 8.514, "beta": 106.16}, "sites": [["Pt", "2a", 0, 0, 0], ["Ta", "4i", 0.3238, 0, 0.6402], ["Se", "4i", 0.1308, 0, 0.5491], ["Se", "4i", 0.1863, 0, 0.1403], ["Se", "4i", 0.4826, 0, 0.1968]], "relaxed_in": "r²SCAN+rVV10", "starting_structure": "a calculated one from the Alexandria database"}, "ground_state": {"method": "r²SCAN+rVV10", "program": "our DFT code", "energy_above_hull_meV_per_atom": 66, "magnetic_order": "antiferromagnetic"}, "notes_on_the_results": {"notes": ["Part of Ta 5d lies far down, among the s bands, which pull its lower mark down to −9.0 eV, and can pull its centre too, which comes out at −3.19 eV, so neither is given as a value.", "Within 1.5 eV of the Fermi level the density of states, per eV and atom and averaged over about 0.1 eV, is highest (0.83) at −1.30 eV. Within 1.5 eV of the Fermi level it is lowest (0.21) at +1.15 eV.", "The remaining notes are on the crystal's structure and ground state.", "The crystal lies 66 meV per atom above another structure of this formula, one built by analogy with a form of Ta₂PdSe₆, in space group C2/m too but with its atoms arranged differently.", "Only some starts reach its moments, and DFT often gives such a metal moments that the real one lacks, so this one's may not be real.", "In its magnetic order, a distortion strains the crystal by up to 0.3% and shifts atoms by up to 0.03 Å, which is averaged out in the structure that is given."]}, "run_times": {"this_property": ["Our DFT code, r²SCAN+rVV10 single point with density of states (18 atoms, 180 k-points, 880-point k-mesh for the density of states, spin-polarised): 5.1 min on 16 vCPUs (AMD EPYC)."]}}